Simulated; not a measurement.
{"formula": "BaCaMg", "space_group": "P4/nmm", "property": "Bader charges", "method": {"name": "r²SCAN, with Bader's analysis of the density", "program": "our DFT code", "known_error": "In our tests on over 100 crystals, our DFT code's and VASP's mean charges of an element differed by 0.01 e in the median, and by about 0.3 e at most, in perchlorates, where our DFT code's match a calculation with all the electrons."}, "notes": ["A Bader charge is not an oxidation state: in a salt it's usually smaller, and in an alloy it also counts how the atoms share the space.", "Our own script averages the atoms' charges, and gives any maximum of the density on a bond between two like atoms of a non-metal or metalloid to those atoms.", "Electrons between the atoms, as in an electride, count as an atom's unless the density has a maximum there."], "caution": "The crystal's structure or ground state is in some doubt; see the notes after the results.", "structure": {"origin_choice": 2, "cell": {"a": 5.343, "c": 9.544}, "sites": [["Ba", "2c", 0.25, 0.25, 0.3515], ["Ca", "2a", 0.75, 0.25, 0], ["Mg", "2c", 0.25, 0.25, 0.7634]], "relaxed_in": "r²SCAN", "starting_structure": "a calculated one from the Alexandria database"}, "values": {"mean_charges_e": {"Ba": 0.97, "Ca": 0.95, "Mg": -1.92}, "mean_basin_volumes_Å3": {"Ba": 42.0, "Ca": 24.5, "Mg": 69.7}}, "ground_state": {"method": "r²SCAN", "program": "our DFT code", "energy_above_hull_meV_per_atom": 67, "magnetic_order": "ferromagnetic", "kind_of_order_is_decided_in_this_method": false}, "notes_on_the_results": {"notes": ["The remaining notes are on the crystal's structure and ground state.", "Another structure of this formula, one from Alexandria in space group I4mm, lies 26 meV per atom below the crystal.", "The magnetic order is undecided, since a rougher run with opposed spins, which are slight within the atomic spheres, ended near or below parallel spins and wasn't followed up. DFT often gives a metal weak moments that the real one lacks, so this one's may not be real."]}, "run_times": {"this_property": ["Our DFT code, r²SCAN single point with Bader charges (6 atoms, 384 k-points, spin-polarised): 92 s on 4 vCPUs (Intel Xeon)."]}}